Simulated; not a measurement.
{"formula": "FeF2", "space_group": "C2/m", "property": "electric field gradients and quadrupole couplings", "method": {"name": "r²SCAN+U (U = 2.5 eV on Fe)", "program": "dft", "known_error": "In our tests on 74 crystals, none a known magnet or with a U, 83 quadrupole couplings lay typically 10% from the measured ones, but small ones can be far off, and in four salts with nearly degenerate d orbitals Fe's Mössbauer splittings were mostly 1.6 to 3 times too large."}, "notes": ["The gradients are for atoms at rest. Vzz is the tensor's principal value of largest size. A site's number counts its element's sites in the structure's order.", "The gradients are those of the magnetic state, whose order, uneven filling of the orbitals or slight distortion can give a site a gradient or an asymmetry that the structure's symmetry forbids. Where it makes a site's atoms differ, the largest is given.", "The remaining notes are on the crystal's structure and ground state.", "In our tests on five chlorides and bromides, the gap in r²SCAN with a U was up to 1.5 eV too narrow. We have tested no fluoride, whose gap may be several eV too narrow.", "r²SCAN+U can choose the wrong magnetic order, or give one to a crystal that really has none."], "caution": "The crystal's structure or ground state is in some doubt; see the notes after the results.", "structure": {"cell": {"a": 14.701, "b": 3.327, "c": 4.701, "beta": 95.23}, "sites": [["Fe", "2a", 0, 0, 0], ["Fe", "4i", 0.3405, 0, 0.4551], ["F", "4i", 0.0912, 0, 0.3408], ["F", "4i", 0.2378, 0, 0.7141], ["F", "4i", 0.4311, 0, 0.1647]], "relaxed_in": "r²SCAN+U (U = 2.5 eV on Fe)", "starting_structure": "a calculated one from the Alexandria database"}, "values": {"sites": {"Fe1": {"Vzz_1e21_V_per_m2": 15.9, "asymmetry": 0.29}, "Fe2": {"Vzz_1e21_V_per_m2": 16.5, "asymmetry": 0.29}, "F1": {"Vzz_1e21_V_per_m2": -6.04, "asymmetry": 0.46, "Vzz_axis": "at 88° to its shortest bond (to Fe)"}, "F2": {"Vzz_1e21_V_per_m2": -3.98, "asymmetry": 0.42, "Vzz_axis": "at 71° to its shortest bond (to Fe)"}, "F3": {"Vzz_1e21_V_per_m2": -6.06, "asymmetry": 0.5, "Vzz_axis": "at 87° to its shortest bond (to Fe)"}}}, "ground_state": {"method": "r²SCAN+U", "program": "dft", "energy_above_hull_meV_per_atom": 39, "magnetic_order": "ferrimagnetic"}, "notes_on_the_results": {"notes": ["By Löwdin's projections, F1's p orbital along the axis of Vzz holds 1.97 electrons, and the two across it 1.89 each on average; F2's p orbital along the axis of Vzz holds 1.94 electrons, and the two across it 1.90 each on average; F3's p orbital along the axis of Vzz holds 1.97 electrons, and the two across it 1.89 each on average. These counts move charge from anions to cations, so they compare only between sites with like neighbours, and to about 0.03 electron. In our tests an imbalance of under 0.2 electron followed the gradient poorly.", "The remaining notes are on the crystal's structure and ground state.", "The crystal lies 39 meV per atom above another structure of this formula, a measured one (COD 9007536) in space group P4_2/mnm.", "The electrons with a U may settle in several states, and this is the lowest that a search found in this cell."]}, "run_times": {"this_property": ["r²SCAN+U single point with electric field gradients (9 atoms, 336 k-points, spin-polarised): 25 s on 16 vCPUs (AMD EPYC).", "r²SCAN+U single point (9 atoms, 336 k-points, spin-polarised): 28 s on 16 vCPUs (AMD EPYC).", "Together these used 14 vCPU-minutes."]}}